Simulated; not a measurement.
{"formula": "MgIrAsO6", "space_group": "P-31c", "property": "dielectric response", "method": {"name": "PBEsol+U (U = 2.5 eV on Ir) perturbation theory, at 0 K", "program": "dft", "known_error": "In our tests of PBEsol on magnetic insulators, nearly all with a U, the electronic permittivity was typically 17% above the measured one (17 crystals, whose mean errors ran from 5 to 40%), and the static one typically 15% off, mostly too high, and at worst by about 43% (19, many measured at room temperature), but no tested crystal had a moment on a 4d or 5d metal."}, "notes": ["HSE06, or a U, can also open a gap in a crystal that is really a metal, and an insulator's response then doesn't apply to it.", "The remaining notes are on the crystal's structure and ground state.", "Without a U, r²SCAN can turn an insulating oxide or halide with moments into a metal.", "The magnetic orders were compared without spin–orbit coupling, which is strong on Ir, and can change which is lowest.", "r²SCAN can give a metal moments that are too large, or that the real one lacks, and can choose the wrong order."], "caution": "Some of these results are doubtful; see the notes after them.", "values": {"static_permittivity": null, "electronic_permittivity": null, "ionic_permittivity": null, "refractive_index": null, "principal_refractive_indices": null, "birefringence": null, "reflectance_below_the_gap": null, "electronic_polarisability_Å3_per_formula_unit": null, "static_permittivity_tensor": null, "electronic_permittivity_tensor": null, "born_charges_e": null, "infrared_active_frequencies_cm-1": null, "permittivity_that_each_adds": null, "other_optical_frequencies_cm-1": null, "highest_polar_longitudinal_frequency_cm-1": null}, "structure": {"cell": {"a": 4.971, "c": 8.856}, "sites": [["Mg", "2b", 0, 0, 0], ["Ir", "2c", "1/3", "2/3", 0.25], ["As", "2d", "2/3", "1/3", 0.25], ["O", "12i", 0.0172, 0.3614, 0.6364]], "relaxed_in": "r²SCAN", "starting_structure": "a calculated one from the Alexandria database"}, "ground_state": {"method": "r²SCAN", "program": "dft", "energy_above_hull_meV_per_atom": 69, "magnetic_order": "antiferromagnetic"}, "notes_on_the_results": {"notes": ["No permittivity is given. In r²SCAN the gap is under 0.3 eV, so the crystal was relaxed again in PBEsol+U, with a U of 2.5 eV on Ir. These results are for that crystal, and the structure that is given is the one from which it began. The new cell is 0.2% larger, and its gap on the k-mesh is 0.20 eV. In PBEsol+U the crystal has no gap, so it screens a steady field completely.", "The crystal has no gap in r²SCAN, and a separate run found one of 0.11 eV in HSE06. That gap is without spin–orbit coupling, which could narrow or close it.", "The remaining notes are on the crystal's structure and ground state.", "By the formula's charges, its Ir has four 5d electrons, and in an octahedron spin–orbit coupling usually leaves such an ion with no moment (J = 0). So the real crystal may well have no moments on Ir, and no order of them. In our tests K₂OsBr₆ and Ba₂YIrO₆ kept their moments even with the coupling, though both are really non-magnetic (Warzanowski et al., doi:10.1103/PhysRevB.108.125120, 2023; and Hammerath et al., arXiv:1707.06027, 2017)."]}, "run_times": {"this_property": ["PBEsol+U single point, 9 runs (18 atoms, spin-polarised): from 9 s (48 k-points, light settings) to 45 s (75 k-points) on 4 vCPUs (Intel Xeon), summing to 3.4 min.", "PBEsol+U single point (18 atoms, 384 k-points, spin-polarised): 14 s on 16 vCPUs (Intel Xeon).", "PBEsol+U search for the lowest filling of the orbitals, 2 runs (18 atoms, 18 k-points, spin-polarised, light settings): 10 to 50 s each on 4 vCPUs (Intel Xeon).", "PBEsol+U relaxation, 2 runs (18 atoms, spin-polarised): 16 s (144 k-points, 6 steps) and 16 s (320 k-points, 3 steps) on 16 vCPUs (AMD EPYC).", "PBEsol+U single point with band energies, 3 runs (18 atoms, 320 k-points, spin-polarised): from 12 s (bands at 74 k-points) to 50 s (bands at 477 k-points) on 16 vCPUs, summing to 93 s.", "Together these used 55 vCPU-minutes."]}}